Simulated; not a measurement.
{"formula": "Y6RhAg5", "space_group": "Cmmm", "property": "orbital make-up of the electronic states", "method": {"name": "r²SCAN, with Löwdin's projections of the states", "program": "our DFT code", "known_error": "In our tests on 61 crystals, our DFT code and VASP agreed within 0.05 eV on a centre and 1 point on a share nine times in ten, but another choice of orbitals often changes a share by 10 to 60% of itself, and typically moves a centre by 0.1 eV, or by 0.3 for an early metal's d and 0.7 for a metal's p."}, "notes": ["Our DFT code projects the states on free atoms' orbitals, made orthogonal by Löwdin's method, and our own script averages over energy, so counts and shares are approximate.", "A shell's centre is the mean energy of the middle 80% of its filled states, over all its element's atoms, and its marks are the means around their 10% and 90% points. Its count includes its share of the bonds, so a formally empty shell has one too.", "Energies are from the Fermi level, and states are counted down to −12 eV, or −17 for Y 4d. A shell may have gaps between its marks, so its centre is a mean and needn't be a level. Weight in a distant band can pull a mark far out, and the centre too.", "Densities of states are of both spins, and are converged to about 5%, except beside narrow peaks and in dips. Those at the Fermi level are averaged over about 0.1 eV, so beside a steep edge they take in its tail.", "The rest of the states lies in shells that aren't named, such as most elements' outer s, or in no orbital, as between the atoms. Most metals' empty p shells aren't projected on, so their neighbours' counts and shares take in part of that weight.", "The d shell of Y is wide enough to take in part of the neighbours' states, so its weight in the filled states and at the Fermi level can be too high."], "structure": {"cell": {"a": 5.063, "b": 15.196, "c": 7.217}, "sites": [["Y", "4k", 0, 0, 0.2379], ["Y", "8n", 0, 0.3397, 0.2444], ["Rh", "2b", 0.5, 0, 0], ["Ag", "2c", 0.5, 0, 0.5], ["Ag", "4i", 0, 0.1732, 0], ["Ag", "4j", 0, 0.1671, 0.5]], "relaxed_in": "r²SCAN", "starting_structure": "a calculated one from the Alexandria database"}, "values": {"filled_shells": {"Y 4d": {"electrons_per_atom": 2.1, "centre_eV": -1.95, "lower_mark_eV": -5.1, "upper_mark_eV": -0.3}, "Rh 4d": {"electrons_per_atom": 8.4, "centre_eV": -2.33, "lower_mark_eV": -2.9, "upper_mark_eV": -1.5}, "Ag 4d": {"electrons_per_atom": 9.7, "centre_eV": -5.25, "lower_mark_eV": -5.6, "upper_mark_eV": -4.7}}, "states_at_the_fermi_level_per_eV_per_atom": 0.63, "mean_states_per_eV_per_atom_in_ranges_from_the_fermi_level": {"−1.5 to 0 eV": 0.54, "−0.3 to 0 eV": 0.68, "0 to 0.3 eV": 0.62, "0 to 1.5 eV": 0.81}, "shares_at_the_fermi_level_percent": {"Y 4d": 63, "Ag 4d": 4, "Rh 4d": 4, "the rest": 28}, "states_at_the_fermi_level_per_eV_per_atom_of_its_element": {"Y 4d": 0.8, "Rh 4d": 0.31, "Ag 4d": 0.066}}, "ground_state": {"method": "r²SCAN", "program": "our DFT code", "energy_above_hull_meV_per_atom": 4, "magnetic_order": "none"}, "notes_on_the_results": {"notes": ["Within 1.5 eV of the Fermi level the density of states, per eV and atom and averaged over about 0.1 eV, is highest (1.38) at +0.80 eV. It stays above half of that from +0.48 to +1.33 eV. Within 1.5 eV of the Fermi level it is lowest (0.29) at −1.40 eV."]}, "run_times": {"this_property": ["Our DFT code, r²SCAN single point with density of states (12 atoms, 320 k-points, 1,764-point k-mesh for the density of states): 56 s on 16 vCPUs (AMD EPYC)."]}}